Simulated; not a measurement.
{"formula": "NiGe3P4", "space_group": "I-42m", "property": "lattice thermal conductivity", "of": {"temperature_K": 300}, "method": {"name": "the phonons' Boltzmann equation with three-phonon, four-phonon and isotope scattering but none by electrons, and wave-like tunnelling between branches, on forces from r²SCAN", "program": "The DFT code, phono3py 4.13 and FourPhonon 1.3, with our own scripts for the force constants", "known_error": "In our test of r²SCAN near 300 K on 44 crystals that are bonded in three dimensions, it lay typically 13% above single crystals' measured values and 50% above polycrystals', and one in ten was off by a factor of 2. None of those was a metal or a magnet, or held hydrogen."}, "notes": ["The conductivity is a mean over directions, for the perfect lattice as it is at 0 K, whether or not that survives to this temperature.", "The force constants were fitted to the forces in 140 randomly displaced supercells, without the long-range forces of Born charges, which need a gap.", "In r²SCAN the crystal has no gap, or one of under 0.1 eV. Heat that electrons carry, which is most of a good metal's, is left out, and so is their scattering of phonons. In our test, InAs, InSb and black phosphorus, whose calculated gaps are under 0.1 eV, came within 13% of their measured conductivities. Cu, TiC and θ-TaN came within 15% of the lattice's part in published calculations that have that scattering, but W was 4 times as high. Al was about 2 to 3.5 times as high as published even without it. TiN, HfN, TaC and NbC, which were checked for their high values, were 4 to 9 times as high as published lattice parts.", "The strongest bonds set the cubic forces' share, which says little of a loosely held atom.", "The carriers' medians are weighted by the heat that each mode carries, and that of the free path needn't be the product of the other two. These medians follow whichever modes still carry the heat, so more scattering can raise them.", "Branches are counted from the lowest at each wavevector.", "The phonons' mesh has 1,210 wavevectors, and a listed mode's share of the heat is that of all its equivalent wavevectors together. The modes nearest Γ also stand for the longer waves that the mesh misses, so their shares, and those of the lowest frequencies, depend on the mesh.", "The grains' walls are taken to scatter every phonon. The values by axis within one grain include tunnelling.", "The crystal is taken as perfectly ordered, and any mixing of its elements on one kind of site, as in a solid solution, would usually lower the conductivity, and greatly if their masses differ widely.", "An element's sites are numbered in the order in which the structure lists them.", "The heat capacity and the diffusivity too are the vibrations' alone.", "The supercells' electrons are smeared by 0.2 eV, which weakens any anomaly that comes from the Fermi surface.", "Wavevectors q are in the reciprocal axes of the conventional cell."], "caution": "The crystal's structure or ground state is in some doubt; see the notes after the results.", "structure": {"cell": {"a": 5.316, "c": 10.658}, "sites": [["Ni", "2a", 0, 0, 0], ["Ge", "2b", 0, 0, 0.5], ["Ge", "4d", 0, 0.5, 0.25], ["P", "8i", 0.2336, 0.2336, 0.1154]], "relaxed_in": "r²SCAN", "starting_structure": "a calculated one from the Alexandria database"}, "values": {"conductivity_W_per_m_K": 50, "conductivity_by_axis_W_per_m_K": {"a": 52, "b": 52, "c": 46}, "isotopically_pure_conductivity_W_per_m_K": 56, "conductivity_in_100_nm_grains_W_per_m_K": 16, "conductivity_by_axis_within_one_100_nm_grain_W_per_m_K": {"a": 17, "b": 17, "c": 14}, "frequency_below_which_heat_is_carried_in_100_nm_grains_cm-1": {"50%": 97, "90%": 163}, "percent_of_heat_by_the_lowest_three_branches_in_100_nm_grains": 60, "lattice_thermal_diffusivity_mm2_per_s": 26, "isochoric_heat_capacity_MJ_per_m3_K": 1.91, "heat_carriers": {"median_free_path_nm": 290, "median_speed_km_per_s": 3.3, "median_lifetime_ps": 85, "percent_of_heat_capacity_that_carries_half_the_heat": 1.4}, "frequency_below_which_heat_is_carried_cm-1": {"50%": 70, "90%": 127}, "percent_of_heat_by_frequency_cm-1": {"0 to 40": 21, "40 to 60": 15, "60 to 80": 25, "80 to 100": 18, "100 to 120": 9, "120 to 140": 5, "140 to 160": 3, "over 160": 4}, "percent_of_heat_by_branch": {"1": 31, "2": 23, "3": 30, "4": 2, "5": 3, "6": 3, "7 to 24": 9}, "modes_that_carry_the_most_heat": [{"branch": 3, "at": "q = (1/11, 0, 0)", "equivalent_wavevectors": 4, "frequency_cm-1": 33, "speed_km_per_s": 5.8, "lifetime_ps": 560, "percent_of_heat": 6.0}, {"branch": 1, "at": "q = (1/11, 0, 1/5)", "equivalent_wavevectors": 8, "frequency_cm-1": 24, "speed_km_per_s": 2.9, "lifetime_ps": 760, "percent_of_heat": 3.8}, {"branch": 3, "at": "q = (0, 0, 1/5)", "equivalent_wavevectors": 2, "frequency_cm-1": 36, "speed_km_per_s": 5.7, "lifetime_ps": 500, "percent_of_heat": 2.9}, {"branch": 3, "at": "q = (1/11, 0, 1/5)", "equivalent_wavevectors": 8, "frequency_cm-1": 52, "speed_km_per_s": 6.0, "lifetime_ps": 130, "percent_of_heat": 2.7}, {"branch": 3, "at": "q = (1/11, 1/11, 1/5)", "equivalent_wavevectors": 8, "frequency_cm-1": 66, "speed_km_per_s": 6.3, "lifetime_ps": 94, "percent_of_heat": 1.9}, {"branch": 1, "at": "q = (1/11, 1/11, 0)", "equivalent_wavevectors": 4, "frequency_cm-1": 25, "speed_km_per_s": 3.0, "lifetime_ps": 730, "percent_of_heat": 1.8}, {"branch": 3, "at": "q = (2/11, 1/11, 1/5)", "equivalent_wavevectors": 16, "frequency_cm-1": 88, "speed_km_per_s": 6.0, "lifetime_ps": 59, "percent_of_heat": 1.8}, {"branch": 3, "at": "q = (2/11, 1/11, 0)", "equivalent_wavevectors": 8, "frequency_cm-1": 77, "speed_km_per_s": 5.6, "lifetime_ps": 120, "percent_of_heat": 1.7}], "heat_capacity_weighted_anharmonic_linewidth_percent_of_frequency": 0.5, "cubic_forces_at_classical_thermal_displacements_percent_of_harmonic": 16, "four_phonon_percent_of_heat_carrying_phonons_scattering": 7, "tunnelling_percent_of_conductivity": 0}, "ground_state": {"method": "r²SCAN", "program": "dft", "energy_above_hull_meV_per_atom": 7, "magnetic_order": "none"}, "notes_on_the_results": {"notes": ["The conductivity would be 8% higher without four-phonon scattering, and 1% lower in the relaxation-time approximation.", "Our own correction for the longest sound waves, which phono3py's mesh samples poorly, gives 11% of the conductivity.", "By the fitted force constants, the lowest optical mode at Γ is 117 cm⁻¹, moving the atoms mostly perpendicular to c, with 61% of its kinetic energy on Ge (39% on Ge2 and 22% on Ge1), 25% on P and 14% on Ni; and the lowest mode of the waves that double the cell, at q = (1/2, 1/2, 0), is 85 cm⁻¹, moving the atoms mostly perpendicular to c, with 74% of its kinetic energy on Ge (74% on Ge2) and 26% on P. A mode can be low because its atoms are heavy, so these shares needn't show which atom is held most loosely.", "A separate calculation of its harmonic spectrum, by frozen waves, found no imaginary mode at its own wavevectors.", "The remaining notes are on the crystal's structure and ground state.", "The ground state's bands, in r²SCAN, touch or overlap only slightly, and that functional can close a real gap."]}, "run_times": {"this_property": ["Drawing of randomly displaced supercells: 1 s on 4 vCPUs (AMD EPYC).", "r²SCAN single point, 144 runs: from 9 s (24 atoms, 32 k-points) to 39 s (40 atoms, 72 k-points) on 16 vCPUs (AMD EPYC), summing to 39 min.", "phono3py and FourPhonon, phonon Boltzmann transport with three-phonon scattering and randomly sampled four-phonon processes, after a fit of force constants to given forces (8 atoms, 1,210 three-phonon q-points): 3.2 min on 16 vCPUs (AMD EPYC).", "Together these used 11 vCPU-hours."]}}